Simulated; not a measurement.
{"material": "amorphous In₅₈Sn₄₂ oxide", "family": "amorphous oxide semiconductors", "design": {"base": "In", "second": "Sn", "second_percent": 42, "third": null, "third_percent": 0, "fourth": null, "fourth_percent": 0}, "nominal_atomic_percent": {"In": 21.4, "O": 63.1, "Sn": 15.5}, "method": "One cell of this glass, which learned potentials quenched from the melt and DFT then relaxed. One cell's values scatter about the glass's. Springs kept the hot anions from pairing. So fast a quench leaves more disorder than a real glass has, and the composition may really crystallise or unmix. VASP then calculated the cells in r²SCAN+rVV10 at one k-point, without spin. A cell counts as relaxed if no force is over 0.15 eV/Å. A learned potential proposes how the ions follow a strain or a field, and directions in which it slides are pinned. That can leave one cell's modulus a fifth too high. The moduli are Voigt's averages, an upper bound. Neighbours are counted within 1.32 times the cation's usual distance to its three nearest anions, and their means are over the cations. The mean bond length averages each kind of bond's median. The formation energy is from the elements' crystals and molecules, whose runs had their own cutoff and k-meshes, with no correction. The electrons' responses are plain r²SCAN's. ε∞ is from our DFT code, by perturbation theory on a 3×3×3 mesh, with the cells as VASP had relaxed them. The ions' part of κ is VASP's, with Born charges from a finite field at one k-point. The spectrum is VASP's, of independent electrons on a 3×3×3 mesh, with the empty bands raised by HSE06's shift. Tauc's line is fitted where α is 30,000 to 200,000 per cm, and no gap is given where it ends well below the cells' lowest transitions. The index is at 633 nm, from our DFT code's ε∞, with that spectrum's dispersion.", "check_against_measurements": {"summary": "Against measurements on dense films and bulk glasses of oxides and oxynitrides, this method's mean error, and its root-mean-square error in a change, were: density 1% low and 5% (45 cases); Young's modulus 18% low and 21% (29 cases); index 1% high and 3% (34 cases); dielectric constant κ 3% low and 37% (76 cases); Tauc gap 13% low and 23% (31 cases, and 1 with no value). Over amorphous materials of all sorts, they were 1% high and 2% for 50 bond lengths, and 1% high and 13% for 53 coordination numbers. No formation energy or thermal conductivity was compared. Those cases had ε∞ from VASP's finite field at one k-point, so the index and κ with our DFT code's ε∞ haven't been compared with measurements.", "properties": {"density": {"bar": "met", "least_change_taken_as_resolved": "12%"}, "Young's modulus": {"bar": "missed, with an error in a change of 21% (23% among films), against a bar of 11% and 64% for predicting no change", "least_change_taken_as_resolved": "26%"}, "refractive index": {"bar": "missed, with an error in a change of 4.1% among films, against a bar of 3.5% and 19% for predicting no change", "least_change_taken_as_resolved": "7%"}, "dielectric constant κ": {"bar": "missed, with an error in a change of 37% (45% among films), against a bar of 15% and 90% for predicting no change", "least_change_taken_as_resolved": "57%"}, "mean bond length": {"bar": "missed, with an error in a change of 2.7% among films, against a bar of 2% and 22% for predicting no change", "least_change_taken_as_resolved": "4%"}, "mean coordination number": {"bar": "missed, with an error in a change of 13% (15% among films), against a bar of 10% and 69% for predicting no change", "least_change_taken_as_resolved": "17%"}}}, "atoms_in_the_cell": {"In": 22, "O": 65, "Sn": 16}, "density_g_per_cm3": 6.788, "youngs_modulus_gpa": 110.729, "mean_coordination": 5.763, "mean_bond_length_angstrom": 2.128, "formation_energy_ev_per_atom": -1.766, "static_dielectric_constant": 15.64, "refractive_index": 2.18, "bulk_modulus_gpa": 106.135, "shear_modulus_gpa": 41.749, "electronic_dielectric_constant": 4.459, "hse06_gap_between_levels_at_gamma_ev": 2.256, "failures": [], "structure_from_the_learned_potential": {"cubic_cell_side_angstrom": 11.026, "positions_angstrom": {"In": [[3.487, 0.913, 3.208], [10.038, 2.298, 4.239], [2.138, 8.133, 7.284], [10.006, 3.018, 1.01], [4.303, 3.604, 0.743], [10.798, 0.189, 7.544], [5.068, 6.497, 9.156], [5.691, 9.402, 2.87], [2.091, 9.085, 1.212], [10.472, 5.618, 8.335], [0.785, 10.294, 4.476], [4.844, 6.457, 1.71], [3.766, 9.951, 9.715], [4.453, 10.787, 6.259], [10.081, 7.085, 1.289], [6.734, 1.926, 5.902], [2.812, 7.603, 4.048], [7.552, 5.538, 6.743], [1.957, 2.175, 6.079], [1.93, 6.403, 10.522], [1.334, 0.972, 1.031], [6.965, 1.603, 2.656]], "O": [[3.106, 4.035, 5.017], [5.868, 10.196, 0.804], [2.648, 3.514, 7.614], [5.663, 4.405, 9.376], [0.333, 2.068, 10.644], [10.578, 3.405, 8.048], [0.118, 10.065, 0.569], [6.937, 9.995, 9.494], [1.487, 5.952, 3.949], [3.639, 9.557, 7.682], [7.009, 6.802, 10.11], [1.479, 1.282, 8.011], [3.486, 7.099, 6.019], [1.894, 10.591, 2.769], [3.275, 2.915, 10.044], [6.123, 4.766, 1.197], [3.843, 4.629, 2.61], [8.884, 1.171, 7.567], [7.07, 5.377, 4.566], [8.265, 1.17, 4.624], [1.054, 2.714, 4.269], [3.086, 6.426, 8.467], [4.837, 6.536, 3.968], [10.495, 1.231, 2.209], [6.992, 8.573, 4.55], [4.392, 9.155, 4.819], [1.962, 8.531, 10.066], [10.006, 9.798, 3.503], [7.665, 10.497, 2.789], [4.788, 0.714, 9.472], [9.629, 10.361, 9.18], [2.692, 2.383, 1.998], [9.93, 4.445, 4.623], [10.517, 7.111, 9.977], [3.781, 5.705, 0.084], [8.23, 0.895, 0.669], [6.604, 10.81, 6.415], [0.579, 9.274, 7.89], [0.882, 4.858, 9.731], [5.11, 4.945, 6.445], [4.863, 8.262, 10.263], [2.809, 0.505, 5.184], [8.829, 8.762, 0.661], [9.148, 9.694, 6.445], [0.03, 0.817, 5.583], [8.771, 5.485, 1.228], [4.791, 1.881, 6.823], [5.678, 2.014, 1.013], [3.692, 8.243, 2.272], [6.848, 2.002, 9.058], [8.392, 5.051, 8.733], [5.884, 2.789, 4.137], [8.628, 3.33, 10.548], [2.902, 10.808, 0.368], [1.154, 8.363, 5.16], [7.743, 3.469, 6.747], [6.329, 7.22, 7.307], [6.449, 7.731, 1.819], [9.675, 6.811, 3.439], [1.066, 6.015, 6.773], [9.494, 6.446, 6.587], [5.357, 0.327, 3.561], [1.102, 7.249, 1.33], [0.413, 4.298, 1.8], [8.56, 3.129, 2.688]], "Sn": [[8.325, 10.079, 4.676], [9.378, 10.534, 1.615], [6.797, 8.568, 0.012], [3.052, 5.248, 6.742], [8.636, 2.949, 8.501], [7.98, 10.414, 7.903], [7.422, 4.94, 10.697], [10.959, 9.029, 9.794], [4.817, 2.613, 8.697], [5.509, 7.646, 5.563], [1.333, 2.983, 9.168], [1.879, 4.12, 3.122], [5.065, 4.546, 4.431], [10.851, 6.3, 5.082], [8.544, 5.098, 3.258], [6.456, 0.732, 10.672]]}}, "structure_relaxed_by_dft": {"cubic_cell_side_angstrom": 11.016, "positions_angstrom": {"In": [[3.499, 0.922, 3.224], [10.026, 2.298, 4.236], [2.138, 8.119, 7.279], [9.988, 3.017, 1.005], [4.298, 3.598, 0.747], [10.79, 0.203, 7.543], [5.065, 6.486, 9.146], [5.684, 9.391, 2.868], [2.097, 9.084, 1.209], [10.459, 5.622, 8.322], [0.79, 10.288, 4.474], [4.842, 6.46, 1.696], [3.77, 9.932, 9.707], [4.452, 10.776, 6.259], [10.075, 7.086, 1.286], [6.722, 1.927, 5.891], [2.8, 7.592, 4.035], [7.53, 5.532, 6.743], [1.956, 2.175, 6.081], [1.934, 6.389, 10.515], [1.334, 0.978, 1.041], [6.958, 1.6, 2.652]], "O": [[3.112, 4.033, 5.015], [5.858, 10.192, 0.803], [2.652, 3.509, 7.616], [5.659, 4.394, 9.368], [0.329, 2.066, 10.637], [10.571, 3.393, 8.036], [0.12, 10.049, 0.571], [6.934, 9.981, 9.485], [1.483, 5.941, 3.952], [3.656, 9.524, 7.673], [7.013, 6.795, 10.098], [1.484, 1.281, 8.016], [3.48, 7.088, 6.008], [1.91, 10.585, 2.768], [3.262, 2.915, 10.044], [6.127, 4.763, 1.205], [3.833, 4.641, 2.603], [8.874, 1.165, 7.567], [7.062, 5.356, 4.556], [8.259, 1.167, 4.622], [1.051, 2.724, 4.276], [3.081, 6.413, 8.46], [4.84, 6.537, 3.963], [10.487, 1.229, 2.216], [6.991, 8.555, 4.551], [4.376, 9.156, 4.81], [1.966, 8.514, 10.052], [10.005, 9.78, 3.502], [7.657, 10.484, 2.784], [4.78, 0.711, 9.458], [9.618, 10.344, 9.178], [2.7, 2.386, 2.007], [9.92, 4.45, 4.616], [10.492, 7.115, 9.958], [3.783, 5.691, 0.074], [8.231, 0.891, 0.658], [6.597, 10.797, 6.411], [0.593, 9.281, 7.88], [0.869, 4.856, 9.727], [5.119, 4.938, 6.444], [4.856, 8.242, 10.271], [2.805, 0.507, 5.188], [8.818, 8.756, 0.664], [9.142, 9.67, 6.44], [0.026, 0.823, 5.579], [8.778, 5.472, 1.212], [4.776, 1.878, 6.813], [5.672, 2.014, 1.008], [3.694, 8.241, 2.263], [6.838, 2.0, 9.039], [8.389, 5.048, 8.724], [5.85, 2.78, 4.126], [8.602, 3.308, 10.538], [2.886, 10.81, 0.343], [1.141, 8.349, 5.156], [7.739, 3.466, 6.732], [6.312, 7.222, 7.31], [6.453, 7.723, 1.82], [9.661, 6.817, 3.429], [1.061, 6.002, 6.767], [9.469, 6.45, 6.577], [5.366, 0.326, 3.573], [1.107, 7.243, 1.335], [0.41, 4.298, 1.797], [8.545, 3.127, 2.686]], "Sn": [[8.32, 10.064, 4.67], [9.373, 10.523, 1.618], [6.794, 8.56, 0.013], [3.053, 5.239, 6.736], [8.626, 2.948, 8.49], [7.973, 10.4, 7.891], [7.417, 4.933, 10.685], [10.961, 9.026, 9.782], [4.799, 2.608, 8.69], [5.497, 7.652, 5.56], [1.329, 2.984, 9.167], [1.877, 4.117, 3.118], [5.06, 4.548, 4.421], [10.832, 6.307, 5.075], [8.534, 5.097, 3.247], [6.456, 0.734, 10.656]]}}, "run_times": ["r²SCAN response to a field in our DFT code, 4 runs (103 atoms): 29 to 44 s each on one H100."]}